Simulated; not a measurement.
{"series": "A molecule breaks one of a surface atom's bonds (the etchant: NH₃; the proton's relay: none; the atom's end groups: H; the atom's bonds to the solid: 3; the kind of bond: one to the solid)", "what_changes": "the surface and its site, and where an atom has unlike bonds the one that breaks", "about": "These values are gathered from the members' own records, and the series may have further members that aren't given here. A pair of members is compared in the methods that have both. The methods disagree on it if two put it in opposite orders, each by more than any stated margin, and it's otherwise too close to tell if one is within that margin. Signs are counted likewise. A percentage is null where the mean size is within the margin. Agreement between methods doesn't show that they're right.", "quantities": [{"quantity": "the barrier from the lowest earlier minimum on the surface to the saddle, in eV", "methods_and_checks": ["Plane-wave PAW DFT on slabs in VASP 6.6.1, with no zero-point terms. A learned potential proposed the structures, r²SCAN+rVV10 converged them, and any other method is a single point on those. Where 17 saddles from the same search were set against experiments, mostly for small molecules on silicon and metals, r²SCAN+rVV10's energy from the gas was off by 0.38 eV on average (70% of their mean size), and too low in 16. Against seven measured activation energies of eliminations from silanes, halodisilanes and germanes in the gas, r²SCAN+rVV10 with zero-point terms was off by 0.18 eV on average (8%), and missed our mark on the changes between like reactions (0.28 eV off, or about 100% of their mean size). On those molecules ωB97M-V (7%) and CCSD(T) (5%) met our marks. The highest step of one atom's removal didn't predict the measured activation energies of eight whole etches of Si and SiO₂, and missed our mark. Three of those, all by halogens or their atoms, had a stage for which no path to a stable product was found, and the other five were off by 0.8 eV on average (about 80%). These checks, and any counts of repeated searches, are from calculations in our DFT code, another code. The quickest 26 of 28 steps that were searched afresh in both codes had the same sort of outcome, though in one a search found only a part of the path. Their r²SCAN+rVV10 barriers and other energies differed by a mean 0.018 eV (under 2%), and by at most 0.05 eV but for two reaction energies (0.13 and 0.28 eV), whose searches probably found different products. The other 2 weren't compared. RPBE has no dispersion term, so can put a state that dispersion binds, as it does a large adsorbed molecule, far too high. The methods' agreement is therefore also counted without it. A value “on a cluster” is a hybrid's on the slab, corrected to the named method on a cluster that is cut from it, and so isn't independent of that hybrid's."], "members": [{"member": "Ge(100)-(2×1), with one H on each dimer atom; site 1; (*Ge)₂(*GeH)GeH; bond to *Ge (a back bond)", "r²SCAN+rVV10": 1.71, "HSE06-D3(BJ)": 1.81, "rev-vdW-DF2": 1.65, "RPBE": 1.73, "ωB97M-V on a cluster": 1.91}, {"member": "Ge(100)-(2×1), with one H on each dimer atom; site 1; (*Ge)₂(*GeH)GeH; bond to *GeH (a dimer bond)", "r²SCAN+rVV10": 1.08, "HSE06-D3(BJ)": 1.11, "rev-vdW-DF2": 0.94, "RPBE": 0.99}, {"member": "Ge(110), with one H on each top Ge atom; site 1; (*Ge)(*GeH)₂GeH; bond to *Ge (a back bond)", "r²SCAN+rVV10": 1.37, "HSE06-D3(BJ)": 1.48, "rev-vdW-DF2": 1.25, "RPBE": 1.48, "ωB97M-V on a cluster": 1.56}, {"member": "Ge(110), with one H on each top Ge atom; site 1; (*Ge)(*GeH)₂GeH; bond to *GeH (a chain bond)", "r²SCAN+rVV10": 1.89, "HSE06-D3(BJ)": 1.96, "rev-vdW-DF2": 1.86, "RPBE": 2.23, "ωB97M-V on a cluster": 2.05}, {"member": "Ge(111), with one H on each top Ge atom; site 1; (*Ge)₃GeH; bond to *Ge (a back bond)", "r²SCAN+rVV10": 2.06, "HSE06-D3(BJ)": 2.14, "rev-vdW-DF2": 2.04, "RPBE": 2.34, "ωB97M-V on a cluster": 2.23}, {"member": "Si(110), with one H on each top Si atom; site 1; (*Si)(*SiH)₂SiH; bond to *Si (a back bond)", "r²SCAN+rVV10": 1.11, "CCSD(T) on a cluster": 1.35, "HSE06-D3(BJ)": 1.2, "rev-vdW-DF2": 1.06, "RPBE": 1.37, "ωB97M-V on a cluster": 1.3}, {"member": "Si(110), with one H on each top Si atom; site 1; (*Si)(*SiH)₂SiH; bond to *SiH (a chain bond)", "r²SCAN+rVV10": 1.82, "CCSD(T) on a cluster": 1.99, "HSE06-D3(BJ)": 1.81, "rev-vdW-DF2": 1.76, "RPBE": 2.14, "ωB97M-V on a cluster": 1.9}], "agreement": {"margin": 0.03, "all methods but RPBE and ωB97M-V on a cluster and CCSD(T) on a cluster": {"on_each_member's_sign": {"agree": 7, "disagree": 0}, "on_each_pair's_order": {"agree": 19, "disagree": 0, "too_close_to_tell": 2}}, "all methods": {"on_each_member's_sign": {"agree": 7, "disagree": 0}, "on_each_pair's_order": {"agree": 19, "disagree": 0, "too_close_to_tell": 2}}, "HSE06-D3(BJ) against r²SCAN+rVV10": {"on_each_member's_sign": {"agree": 7, "disagree": 0}, "on_each_pair's_order": {"agree": 19, "disagree": 0, "too_close_to_tell": 2}, "mean_difference": 0.0671, "mean_absolute_difference_as_percent_of_the_mean_size": 4.4, "mean_absolute_difference_in_changes_between_members_as_percent_of_their_mean_size": 10.5}, "rev-vdW-DF2 against r²SCAN+rVV10": {"on_each_member's_sign": {"agree": 7, "disagree": 0}, "on_each_pair's_order": {"agree": 20, "disagree": 0, "too_close_to_tell": 1}, "mean_difference": -0.0686, "mean_absolute_difference_as_percent_of_the_mean_size": 4.3, "mean_absolute_difference_in_changes_between_members_as_percent_of_their_mean_size": 11.1}, "RPBE against r²SCAN+rVV10": {"on_each_member's_sign": {"agree": 7, "disagree": 0}, "on_each_pair's_order": {"agree": 20, "disagree": 0, "too_close_to_tell": 1}, "mean_difference": 0.177, "mean_absolute_difference_as_percent_of_the_mean_size": 12.9, "mean_absolute_difference_in_changes_between_members_as_percent_of_their_mean_size": 41.6}, "ωB97M-V on a cluster against r²SCAN+rVV10": {"on_each_member's_sign": {"agree": 6, "disagree": 0}, "on_each_pair's_order": {"agree": 14, "disagree": 0, "too_close_to_tell": 1}, "mean_difference": 0.165, "mean_absolute_difference_as_percent_of_the_mean_size": 9.9, "mean_absolute_difference_in_changes_between_members_as_percent_of_their_mean_size": 11.1}, "CCSD(T) on a cluster against r²SCAN+rVV10": {"on_each_member's_sign": {"agree": 2, "disagree": 0}, "on_each_pair's_order": {"agree": 1, "disagree": 0}, "mean_difference": 0.205, "mean_absolute_difference_as_percent_of_the_mean_size": 14.0, "mean_absolute_difference_in_changes_between_members_as_percent_of_their_mean_size": 9.9}}}, {"quantity": "the largest rise on the whole way from the reactants to the products, any desorption included, in eV", "methods_and_checks": ["Plane-wave PAW DFT on slabs in VASP 6.6.1, with no zero-point terms. A learned potential proposed the structures, r²SCAN+rVV10 converged them, and any other method is a single point on those. Where 17 saddles from the same search were set against experiments, mostly for small molecules on silicon and metals, r²SCAN+rVV10's energy from the gas was off by 0.38 eV on average (70% of their mean size), and too low in 16. Against seven measured activation energies of eliminations from silanes, halodisilanes and germanes in the gas, r²SCAN+rVV10 with zero-point terms was off by 0.18 eV on average (8%), and missed our mark on the changes between like reactions (0.28 eV off, or about 100% of their mean size). On those molecules ωB97M-V (7%) and CCSD(T) (5%) met our marks. The highest step of one atom's removal didn't predict the measured activation energies of eight whole etches of Si and SiO₂, and missed our mark. Three of those, all by halogens or their atoms, had a stage for which no path to a stable product was found, and the other five were off by 0.8 eV on average (about 80%). These checks, and any counts of repeated searches, are from calculations in our DFT code, another code. The quickest 26 of 28 steps that were searched afresh in both codes had the same sort of outcome, though in one a search found only a part of the path. Their r²SCAN+rVV10 barriers and other energies differed by a mean 0.018 eV (under 2%), and by at most 0.05 eV but for two reaction energies (0.13 and 0.28 eV), whose searches probably found different products. The other 2 weren't compared. RPBE has no dispersion term, so can put a state that dispersion binds, as it does a large adsorbed molecule, far too high. The methods' agreement is therefore also counted without it. A value “on a cluster” is a hybrid's on the slab, corrected to the named method on a cluster that is cut from it, and so isn't independent of that hybrid's."], "members": [{"member": "Ge(100)-(2×1), with one H on each dimer atom; site 1; (*Ge)₂(*GeH)GeH; bond to *Ge (a back bond)", "r²SCAN+rVV10": 1.71, "HSE06-D3(BJ)": 1.81, "rev-vdW-DF2": 1.65, "RPBE": 1.86, "ωB97M-V on a cluster": 1.91}, {"member": "Ge(100)-(2×1), with one H on each dimer atom; site 1; (*Ge)₂(*GeH)GeH; bond to *GeH (a dimer bond)", "r²SCAN+rVV10": 1.08, "HSE06-D3(BJ)": 1.11, "rev-vdW-DF2": 0.94, "RPBE": 1.11}, {"member": "Ge(110), with one H on each top Ge atom; site 1; (*Ge)(*GeH)₂GeH; bond to *Ge (a back bond)", "r²SCAN+rVV10": 1.37, "HSE06-D3(BJ)": 1.48, "rev-vdW-DF2": 1.25, "RPBE": 1.54, "ωB97M-V on a cluster": 1.56}, {"member": "Ge(110), with one H on each top Ge atom; site 1; (*Ge)(*GeH)₂GeH; bond to *GeH (a chain bond)", "r²SCAN+rVV10": 1.89, "HSE06-D3(BJ)": 1.96, "rev-vdW-DF2": 1.86, "RPBE": 2.28, "ωB97M-V on a cluster": 2.05}, {"member": "Ge(111), with one H on each top Ge atom; site 1; (*Ge)₃GeH; bond to *Ge (a back bond)", "r²SCAN+rVV10": 2.06, "HSE06-D3(BJ)": 2.14, "rev-vdW-DF2": 2.04, "RPBE": 2.44, "ωB97M-V on a cluster": 2.23}, {"member": "Si(110), with one H on each top Si atom; site 1; (*Si)(*SiH)₂SiH; bond to *Si (a back bond)", "r²SCAN+rVV10": 1.11, "CCSD(T) on a cluster": 1.35, "HSE06-D3(BJ)": 1.2, "rev-vdW-DF2": 1.06, "RPBE": 1.42, "ωB97M-V on a cluster": 1.3}, {"member": "Si(110), with one H on each top Si atom; site 1; (*Si)(*SiH)₂SiH; bond to *SiH (a chain bond)", "r²SCAN+rVV10": 1.82, "CCSD(T) on a cluster": 1.99, "HSE06-D3(BJ)": 1.81, "rev-vdW-DF2": 1.76, "RPBE": 2.21, "ωB97M-V on a cluster": 1.9}], "agreement": {"margin": 0.03, "all methods but RPBE and ωB97M-V on a cluster and CCSD(T) on a cluster": {"on_each_member's_sign": {"agree": 7, "disagree": 0}, "on_each_pair's_order": {"agree": 19, "disagree": 0, "too_close_to_tell": 2}}, "all methods": {"on_each_member's_sign": {"agree": 7, "disagree": 0}, "on_each_pair's_order": {"agree": 19, "disagree": 0, "too_close_to_tell": 2}}, "HSE06-D3(BJ) against r²SCAN+rVV10": {"on_each_member's_sign": {"agree": 7, "disagree": 0}, "on_each_pair's_order": {"agree": 19, "disagree": 0, "too_close_to_tell": 2}, "mean_difference": 0.0671, "mean_absolute_difference_as_percent_of_the_mean_size": 4.4, "mean_absolute_difference_in_changes_between_members_as_percent_of_their_mean_size": 10.5}, "rev-vdW-DF2 against r²SCAN+rVV10": {"on_each_member's_sign": {"agree": 7, "disagree": 0}, "on_each_pair's_order": {"agree": 20, "disagree": 0, "too_close_to_tell": 1}, "mean_difference": -0.0686, "mean_absolute_difference_as_percent_of_the_mean_size": 4.3, "mean_absolute_difference_in_changes_between_members_as_percent_of_their_mean_size": 11.1}, "RPBE against r²SCAN+rVV10": {"on_each_member's_sign": {"agree": 7, "disagree": 0}, "on_each_pair's_order": {"agree": 20, "disagree": 0, "too_close_to_tell": 1}, "mean_difference": 0.26, "mean_absolute_difference_as_percent_of_the_mean_size": 16.5, "mean_absolute_difference_in_changes_between_members_as_percent_of_their_mean_size": 35.8}, "ωB97M-V on a cluster against r²SCAN+rVV10": {"on_each_member's_sign": {"agree": 6, "disagree": 0}, "on_each_pair's_order": {"agree": 14, "disagree": 0, "too_close_to_tell": 1}, "mean_difference": 0.165, "mean_absolute_difference_as_percent_of_the_mean_size": 9.9, "mean_absolute_difference_in_changes_between_members_as_percent_of_their_mean_size": 11.1}, "CCSD(T) on a cluster against r²SCAN+rVV10": {"on_each_member's_sign": {"agree": 2, "disagree": 0}, "on_each_pair's_order": {"agree": 1, "disagree": 0}, "mean_difference": 0.205, "mean_absolute_difference_as_percent_of_the_mean_size": 14.0, "mean_absolute_difference_in_changes_between_members_as_percent_of_their_mean_size": 9.9}}}, {"quantity": "the saddle's energy from the gas, in eV", "methods_and_checks": ["Plane-wave PAW DFT on slabs in VASP 6.6.1, with no zero-point terms. A learned potential proposed the structures, r²SCAN+rVV10 converged them, and any other method is a single point on those. Where 17 saddles from the same search were set against experiments, mostly for small molecules on silicon and metals, r²SCAN+rVV10's energy from the gas was off by 0.38 eV on average (70% of their mean size), and too low in 16. Against seven measured activation energies of eliminations from silanes, halodisilanes and germanes in the gas, r²SCAN+rVV10 with zero-point terms was off by 0.18 eV on average (8%), and missed our mark on the changes between like reactions (0.28 eV off, or about 100% of their mean size). On those molecules ωB97M-V (7%) and CCSD(T) (5%) met our marks. The highest step of one atom's removal didn't predict the measured activation energies of eight whole etches of Si and SiO₂, and missed our mark. Three of those, all by halogens or their atoms, had a stage for which no path to a stable product was found, and the other five were off by 0.8 eV on average (about 80%). These checks, and any counts of repeated searches, are from calculations in our DFT code, another code. The quickest 26 of 28 steps that were searched afresh in both codes had the same sort of outcome, though in one a search found only a part of the path. Their r²SCAN+rVV10 barriers and other energies differed by a mean 0.018 eV (under 2%), and by at most 0.05 eV but for two reaction energies (0.13 and 0.28 eV), whose searches probably found different products. The other 2 weren't compared. RPBE has no dispersion term, so can put a state that dispersion binds, as it does a large adsorbed molecule, far too high. The methods' agreement is therefore also counted without it. A value “on a cluster” is a hybrid's on the slab, corrected to the named method on a cluster that is cut from it, and so isn't independent of that hybrid's."], "members": [{"member": "Ge(100)-(2×1), with one H on each dimer atom; site 1; (*Ge)₂(*GeH)GeH; bond to *Ge (a back bond)", "r²SCAN+rVV10": 1.44, "HSE06-D3(BJ)": 1.53, "rev-vdW-DF2": 1.4, "RPBE": 1.86, "ωB97M-V on a cluster": 1.62}, {"member": "Ge(100)-(2×1), with one H on each dimer atom; site 1; (*Ge)₂(*GeH)GeH; bond to *GeH (a dimer bond)", "r²SCAN+rVV10": 0.81, "HSE06-D3(BJ)": 0.84, "rev-vdW-DF2": 0.68, "RPBE": 1.11, "ωB97M-V on a cluster": 0.95}, {"member": "Ge(110), with one H on each top Ge atom; site 1; (*Ge)(*GeH)₂GeH; bond to *Ge (a back bond)", "r²SCAN+rVV10": 1.2, "HSE06-D3(BJ)": 1.32, "rev-vdW-DF2": 1.09, "RPBE": 1.54, "ωB97M-V on a cluster": 1.41}, {"member": "Ge(110), with one H on each top Ge atom; site 1; (*Ge)(*GeH)₂GeH; bond to *GeH (a chain bond)", "r²SCAN+rVV10": 1.72, "HSE06-D3(BJ)": 1.8, "rev-vdW-DF2": 1.69, "RPBE": 2.28, "ωB97M-V on a cluster": 1.88}, {"member": "Ge(111), with one H on each top Ge atom; site 1; (*Ge)₃GeH; bond to *Ge (a back bond)", "r²SCAN+rVV10": 1.93, "HSE06-D3(BJ)": 2.0, "rev-vdW-DF2": 1.9, "RPBE": 2.44, "ωB97M-V on a cluster": 2.08}, {"member": "Si(110), with one H on each top Si atom; site 1; (*Si)(*SiH)₂SiH; bond to *Si (a back bond)", "r²SCAN+rVV10": 0.97, "CCSD(T) on a cluster": 1.22, "HSE06-D3(BJ)": 1.06, "rev-vdW-DF2": 0.91, "RPBE": 1.42, "ωB97M-V on a cluster": 1.15}, {"member": "Si(110), with one H on each top Si atom; site 1; (*Si)(*SiH)₂SiH; bond to *SiH (a chain bond)", "r²SCAN+rVV10": 1.66, "CCSD(T) on a cluster": 1.84, "HSE06-D3(BJ)": 1.65, "rev-vdW-DF2": 1.6, "RPBE": 2.21, "ωB97M-V on a cluster": 1.73}], "agreement": {"margin": 0.03, "all methods but RPBE and ωB97M-V on a cluster and CCSD(T) on a cluster": {"on_each_member's_sign": {"agree": 7, "disagree": 0}, "on_each_pair's_order": {"agree": 21, "disagree": 0}}, "all methods": {"on_each_member's_sign": {"agree": 7, "disagree": 0}, "on_each_pair's_order": {"agree": 21, "disagree": 0}}, "HSE06-D3(BJ) against r²SCAN+rVV10": {"on_each_member's_sign": {"agree": 7, "disagree": 0}, "on_each_pair's_order": {"agree": 21, "disagree": 0}, "mean_difference": 0.0671, "mean_absolute_difference_as_percent_of_the_mean_size": 5.0, "mean_absolute_difference_in_changes_between_members_as_percent_of_their_mean_size": 10.0}, "rev-vdW-DF2 against r²SCAN+rVV10": {"on_each_member's_sign": {"agree": 7, "disagree": 0}, "on_each_pair's_order": {"agree": 21, "disagree": 0}, "mean_difference": -0.0657, "mean_absolute_difference_as_percent_of_the_mean_size": 4.7, "mean_absolute_difference_in_changes_between_members_as_percent_of_their_mean_size": 9.0}, "RPBE against r²SCAN+rVV10": {"on_each_member's_sign": {"agree": 7, "disagree": 0}, "on_each_pair's_order": {"agree": 21, "disagree": 0}, "mean_difference": 0.447, "mean_absolute_difference_as_percent_of_the_mean_size": 32.2, "mean_absolute_difference_in_changes_between_members_as_percent_of_their_mean_size": 24.2}, "ωB97M-V on a cluster against r²SCAN+rVV10": {"on_each_member's_sign": {"agree": 7, "disagree": 0}, "on_each_pair's_order": {"agree": 21, "disagree": 0}, "mean_difference": 0.156, "mean_absolute_difference_as_percent_of_the_mean_size": 11.2, "mean_absolute_difference_in_changes_between_members_as_percent_of_their_mean_size": 10.0}, "CCSD(T) on a cluster against r²SCAN+rVV10": {"on_each_member's_sign": {"agree": 2, "disagree": 0}, "on_each_pair's_order": {"agree": 1, "disagree": 0}, "mean_difference": 0.215, "mean_absolute_difference_as_percent_of_the_mean_size": 16.3, "mean_absolute_difference_in_changes_between_members_as_percent_of_their_mean_size": 10.1}}}, {"quantity": "the adsorption energy, in eV", "methods_and_checks": ["Plane-wave PAW DFT on slabs in VASP 6.6.1, with no zero-point terms. A learned potential proposed the structures, r²SCAN+rVV10 converged them, and any other method is a single point on those. Where 17 saddles from the same search were set against experiments, mostly for small molecules on silicon and metals, r²SCAN+rVV10's energy from the gas was off by 0.38 eV on average (70% of their mean size), and too low in 16. Against seven measured activation energies of eliminations from silanes, halodisilanes and germanes in the gas, r²SCAN+rVV10 with zero-point terms was off by 0.18 eV on average (8%), and missed our mark on the changes between like reactions (0.28 eV off, or about 100% of their mean size). On those molecules ωB97M-V (7%) and CCSD(T) (5%) met our marks. The highest step of one atom's removal didn't predict the measured activation energies of eight whole etches of Si and SiO₂, and missed our mark. Three of those, all by halogens or their atoms, had a stage for which no path to a stable product was found, and the other five were off by 0.8 eV on average (about 80%). These checks, and any counts of repeated searches, are from calculations in our DFT code, another code. The quickest 26 of 28 steps that were searched afresh in both codes had the same sort of outcome, though in one a search found only a part of the path. Their r²SCAN+rVV10 barriers and other energies differed by a mean 0.018 eV (under 2%), and by at most 0.05 eV but for two reaction energies (0.13 and 0.28 eV), whose searches probably found different products. The other 2 weren't compared. RPBE has no dispersion term, so can put a state that dispersion binds, as it does a large adsorbed molecule, far too high. The methods' agreement is therefore also counted without it. A value “on a cluster” is a hybrid's on the slab, corrected to the named method on a cluster that is cut from it, and so isn't independent of that hybrid's."], "members": [{"member": "Ge(100)-(2×1), with one H on each dimer atom; site 1; (*Ge)₂(*GeH)GeH; bond to *Ge (a back bond)", "r²SCAN+rVV10": -0.27, "HSE06-D3(BJ)": -0.28, "rev-vdW-DF2": -0.25, "RPBE": 0.13, "ωB97M-V on a cluster": -0.29}, {"member": "Ge(100)-(2×1), with one H on each dimer atom; site 1; (*Ge)₂(*GeH)GeH; bond to *GeH (a dimer bond)", "r²SCAN+rVV10": -0.27, "HSE06-D3(BJ)": -0.27, "rev-vdW-DF2": -0.26, "RPBE": 0.12}, {"member": "Ge(110), with one H on each top Ge atom; site 1; (*Ge)(*GeH)₂GeH; bond to *Ge (a back bond)", "r²SCAN+rVV10": -0.16, "HSE06-D3(BJ)": -0.16, "rev-vdW-DF2": -0.16, "RPBE": 0.06, "ωB97M-V on a cluster": -0.14}, {"member": "Ge(110), with one H on each top Ge atom; site 1; (*Ge)(*GeH)₂GeH; bond to *GeH (a chain bond)", "r²SCAN+rVV10": -0.16, "HSE06-D3(BJ)": -0.16, "rev-vdW-DF2": -0.16, "RPBE": 0.05, "ωB97M-V on a cluster": -0.17}, {"member": "Ge(111), with one H on each top Ge atom; site 1; (*Ge)₃GeH; bond to *Ge (a back bond)", "r²SCAN+rVV10": -0.14, "HSE06-D3(BJ)": -0.14, "rev-vdW-DF2": -0.14, "RPBE": 0.1, "ωB97M-V on a cluster": -0.15}, {"member": "Si(110), with one H on each top Si atom; site 1; (*Si)(*SiH)₂SiH; bond to *Si (a back bond)", "r²SCAN+rVV10": -0.14, "CCSD(T) on a cluster": -0.13, "HSE06-D3(BJ)": -0.14, "rev-vdW-DF2": -0.14, "RPBE": 0.04, "ωB97M-V on a cluster": -0.15}, {"member": "Si(110), with one H on each top Si atom; site 1; (*Si)(*SiH)₂SiH; bond to *SiH (a chain bond)", "r²SCAN+rVV10": -0.16, "CCSD(T) on a cluster": -0.15, "HSE06-D3(BJ)": -0.16, "rev-vdW-DF2": -0.16, "RPBE": 0.06, "ωB97M-V on a cluster": -0.17}], "agreement": {"margin": 0.03, "all methods but RPBE and ωB97M-V on a cluster and CCSD(T) on a cluster": {"on_each_member's_sign": {"agree": 7, "disagree": 0}, "on_each_pair's_order": {"agree": 10, "disagree": 0, "too_close_to_tell": 11}}, "all methods": {"on_each_member's_sign": {"agree": 0, "disagree": 7}, "on_each_pair's_order": {"agree": 0, "disagree": 8, "too_close_to_tell": 13}}, "HSE06-D3(BJ) against r²SCAN+rVV10": {"on_each_member's_sign": {"agree": 7, "disagree": 0}, "on_each_pair's_order": {"agree": 10, "disagree": 0, "too_close_to_tell": 11}, "mean_difference": -0.00143, "mean_absolute_difference_as_percent_of_the_mean_size": 0.8, "mean_absolute_difference_in_changes_between_members_as_percent_of_their_mean_size": 4.6}, "rev-vdW-DF2 against r²SCAN+rVV10": {"on_each_member's_sign": {"agree": 7, "disagree": 0}, "on_each_pair's_order": {"agree": 10, "disagree": 0, "too_close_to_tell": 11}, "mean_difference": 0.00429, "mean_absolute_difference_as_percent_of_the_mean_size": 2.3, "mean_absolute_difference_in_changes_between_members_as_percent_of_their_mean_size": 12.3}, "RPBE against r²SCAN+rVV10": {"on_each_member's_sign": {"agree": 0, "disagree": 7}, "on_each_pair's_order": {"agree": 0, "disagree": 8, "too_close_to_tell": 13}, "mean_difference": 0.266, "mean_absolute_difference_as_percent_of_the_mean_size": 143.1, "mean_absolute_difference_in_changes_between_members_as_percent_of_their_mean_size": 160.0}, "ωB97M-V on a cluster against r²SCAN+rVV10": {"on_each_member's_sign": {"agree": 6, "disagree": 0}, "on_each_pair's_order": {"agree": 5, "disagree": 0, "too_close_to_tell": 10}, "mean_difference": -0.00667, "mean_absolute_difference_as_percent_of_the_mean_size": 7.8, "mean_absolute_difference_in_changes_between_members_as_percent_of_their_mean_size": 28.2}, "CCSD(T) on a cluster against r²SCAN+rVV10": {"on_each_member's_sign": {"agree": 2, "disagree": 0}, "on_each_pair's_order": {"agree": 0, "disagree": 0, "too_close_to_tell": 1}, "mean_difference": 0.01, "mean_absolute_difference_as_percent_of_the_mean_size": 6.7, "mean_absolute_difference_in_changes_between_members_as_percent_of_their_mean_size": null}}}, {"quantity": "the reaction energy, in eV", "methods_and_checks": ["Plane-wave PAW DFT on slabs in VASP 6.6.1, with no zero-point terms. A learned potential proposed the structures, r²SCAN+rVV10 converged them, and any other method is a single point on those. Where 17 saddles from the same search were set against experiments, mostly for small molecules on silicon and metals, r²SCAN+rVV10's energy from the gas was off by 0.38 eV on average (70% of their mean size), and too low in 16. Against seven measured activation energies of eliminations from silanes, halodisilanes and germanes in the gas, r²SCAN+rVV10 with zero-point terms was off by 0.18 eV on average (8%), and missed our mark on the changes between like reactions (0.28 eV off, or about 100% of their mean size). On those molecules ωB97M-V (7%) and CCSD(T) (5%) met our marks. The highest step of one atom's removal didn't predict the measured activation energies of eight whole etches of Si and SiO₂, and missed our mark. Three of those, all by halogens or their atoms, had a stage for which no path to a stable product was found, and the other five were off by 0.8 eV on average (about 80%). These checks, and any counts of repeated searches, are from calculations in our DFT code, another code. The quickest 26 of 28 steps that were searched afresh in both codes had the same sort of outcome, though in one a search found only a part of the path. Their r²SCAN+rVV10 barriers and other energies differed by a mean 0.018 eV (under 2%), and by at most 0.05 eV but for two reaction energies (0.13 and 0.28 eV), whose searches probably found different products. The other 2 weren't compared. RPBE has no dispersion term, so can put a state that dispersion binds, as it does a large adsorbed molecule, far too high. The methods' agreement is therefore also counted without it. A value “on a cluster” is a hybrid's on the slab, corrected to the named method on a cluster that is cut from it, and so isn't independent of that hybrid's."], "members": [{"member": "Ge(100)-(2×1), with one H on each dimer atom; site 1; (*Ge)₂(*GeH)GeH; bond to *Ge (a back bond)", "r²SCAN+rVV10": 0.95, "HSE06-D3(BJ)": 1.01, "rev-vdW-DF2": 0.97, "RPBE": 1.36, "ωB97M-V on a cluster": 0.97}, {"member": "Ge(100)-(2×1), with one H on each dimer atom; site 1; (*Ge)₂(*GeH)GeH; bond to *GeH (a dimer bond)", "note": "It's to the lowest product found. The path's own is +0.34 eV in r²SCAN+rVV10.", "r²SCAN+rVV10": 0.28, "HSE06-D3(BJ)": 0.3, "rev-vdW-DF2": 0.3, "RPBE": 0.7}, {"member": "Ge(110), with one H on each top Ge atom; site 1; (*Ge)(*GeH)₂GeH; bond to *Ge (a back bond)", "note": "It's to the lowest product found. The path's own is +0.86 eV in r²SCAN+rVV10.", "r²SCAN+rVV10": 0.79, "HSE06-D3(BJ)": 0.88, "rev-vdW-DF2": 0.74, "RPBE": 1.07}, {"member": "Ge(110), with one H on each top Ge atom; site 1; (*Ge)(*GeH)₂GeH; bond to *GeH (a chain bond)", "r²SCAN+rVV10": 1.2, "HSE06-D3(BJ)": 1.23, "rev-vdW-DF2": 1.22, "RPBE": 1.76, "ωB97M-V on a cluster": 1.16}, {"member": "Ge(111), with one H on each top Ge atom; site 1; (*Ge)₃GeH; bond to *Ge (a back bond)", "r²SCAN+rVV10": 1.2, "HSE06-D3(BJ)": 1.26, "rev-vdW-DF2": 1.2, "RPBE": 1.68, "ωB97M-V on a cluster": 1.22}, {"member": "Si(110), with one H on each top Si atom; site 1; (*Si)(*SiH)₂SiH; bond to *Si (a back bond)", "note": "It's to the lowest product found. The path's own is +0.21 eV in r²SCAN+rVV10.", "r²SCAN+rVV10": 0.16, "HSE06-D3(BJ)": 0.28, "rev-vdW-DF2": 0.18, "RPBE": 0.58}, {"member": "Si(110), with one H on each top Si atom; site 1; (*Si)(*SiH)₂SiH; bond to *SiH (a chain bond)", "r²SCAN+rVV10": 0.61, "CCSD(T) on a cluster": 0.6, "HSE06-D3(BJ)": 0.64, "rev-vdW-DF2": 0.63, "RPBE": 1.22, "ωB97M-V on a cluster": 0.5}], "agreement": {"margin": 0.03, "all methods but RPBE and ωB97M-V on a cluster and CCSD(T) on a cluster": {"on_each_member's_sign": {"agree": 7, "disagree": 0}, "on_each_pair's_order": {"agree": 19, "disagree": 0, "too_close_to_tell": 2}}, "all methods": {"on_each_member's_sign": {"agree": 7, "disagree": 0}, "on_each_pair's_order": {"agree": 18, "disagree": 2, "too_close_to_tell": 1}}, "HSE06-D3(BJ) against r²SCAN+rVV10": {"on_each_member's_sign": {"agree": 7, "disagree": 0}, "on_each_pair's_order": {"agree": 19, "disagree": 0, "too_close_to_tell": 2}, "mean_difference": 0.0586, "mean_absolute_difference_as_percent_of_the_mean_size": 7.9, "mean_absolute_difference_in_changes_between_members_as_percent_of_their_mean_size": 8.5}, "rev-vdW-DF2 against r²SCAN+rVV10": {"on_each_member's_sign": {"agree": 7, "disagree": 0}, "on_each_pair's_order": {"agree": 20, "disagree": 0, "too_close_to_tell": 1}, "mean_difference": 0.00714, "mean_absolute_difference_as_percent_of_the_mean_size": 2.9, "mean_absolute_difference_in_changes_between_members_as_percent_of_their_mean_size": 4.7}, "RPBE against r²SCAN+rVV10": {"on_each_member's_sign": {"agree": 7, "disagree": 0}, "on_each_pair's_order": {"agree": 19, "disagree": 1, "too_close_to_tell": 1}, "mean_difference": 0.454, "mean_absolute_difference_as_percent_of_the_mean_size": 61.3, "mean_absolute_difference_in_changes_between_members_as_percent_of_their_mean_size": 25.5}, "ωB97M-V on a cluster against r²SCAN+rVV10": {"on_each_member's_sign": {"agree": 4, "disagree": 0}, "on_each_pair's_order": {"agree": 5, "disagree": 0, "too_close_to_tell": 1}, "mean_difference": -0.0275, "mean_absolute_difference_as_percent_of_the_mean_size": 4.8, "mean_absolute_difference_in_changes_between_members_as_percent_of_their_mean_size": 22.3}}}]}